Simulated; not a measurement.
{"formula": "Sr2NF", "space_group": "Fd-3m", "property": "point defect", "of": {"defect": "interstitial H"}, "method": {"name": "DD-RSH-CAM supercell at one k-point, with the atoms held where r²SCAN left them after a search in PBEsol, and corrected for its size", "program": "VASP 6.6.1, with our DFT code for the band gap and the permittivities, and pydefect 0.10.1 for the correction", "known_error": "Hydrogen's levels were 0.13 eV from measured ones on average in eight semiconductors."}, "notes": ["Charges from +1 to −1 were calculated, in a supercell of 64 atoms whose images lie 10.6 Å apart. There, at one mean-value k-point, away from Γ, VASP relaxed eleven defect structures with PBEsol, and then, with r²SCAN, the best at each charge that the defect held. A relaxation stops, often at its first step in the second functional, once it is predicted to gain under 4 meV more in the first or 8 meV in the second, and that gain is counted. One that runs out of steps may have up to 50 meV left. The size correction (after Kumagai and Oba) uses a static permittivity of 21.", "Only its likeliest places were calculated, so a lower one may have been missed. Only the nearest neighbours are listed, so longer bonds may be left out.", "In our tests on seven alkali halides, DD-RSH-CAM's gap was within 0.45 eV of the measured one in five, and 0.8 and 1.3 eV too wide in the two fluorides. So this gap may be too wide, and levels may lie nearer one edge or both than is given.", "The remaining notes are on the crystal's structure and ground state.", "The gap in r²SCAN is typically 20 to 30% too narrow, by our tests."], "caution": "Some of these results are doubtful; see the notes after them.", "values": {"host_band_gap_eV": 3.3, "stable_charges": [1, -1], "transition_levels": [{"charges": "+1/-1", "above_valence_band_eV": 2.04, "below_conduction_band_eV": 1.26}]}, "structure": {"origin_choice": 2, "cell": {"a": 10.644}, "sites": [["Sr", "32e", 0.2411, 0.2411, 0.2411], ["N", "16c", 0, 0, 0], ["F", "16d", 0.5, 0.5, 0.5]], "relaxed_in": "r²SCAN", "starting_structure": "a calculated one from the Open Quantum Materials Database"}, "ground_state": {"method": "r²SCAN", "program": "our DFT code", "energy_above_hull_meV_per_atom": 0, "magnetic_order": "none"}, "notes_on_the_results": {"notes": ["VASP then ran DD-RSH-CAM on three of the defect's structures and on the perfect cell, with the atoms held. Those are the states that were stable in r²SCAN or might become so, and the hybrid hasn't tested any other charge. The valence-band top is the perfect cell's highest level, moved by r²SCAN's step from its k-point to the true top, and the gap of 3.3 eV is DD-RSH-CAM's by our DFT code. DD-RSH-CAM's share of exact exchange falls from 100% at short range to 23% at long range, which is the inverse of the crystal's electronic permittivity, and is half way between at 0.4 Å.", "As the Fermi level rises through the gap, the defect's charge goes from +1 to −1. (+1/−1) lies 2.04 eV above the valence-band top and 1.26 eV below the conduction-band bottom. It takes more than one electron at once (negative U), and there the charge 0 lies 1.25 eV higher by a hydrogen-like estimate.", "Counting from the valence-band top, the study from r²SCAN's energies, in HSE06's gap of 2.4 eV, has (+1/−1) at 1.44 eV. That puts (+1/−1) 1.01 eV below HSE06's conduction-band bottom.", "At a charge of +1, it has 1 N at 1.02 Å. At a charge of −1, it has 4 Sr at 2.45 Å and 4 F at 2.84 Å.", "Another form of this crystal is 2 meV per atom lower, so this one may be unstable to a distortion that this supercell can't hold."]}, "run_times": {"this_property": ["Our DFT code, r²SCAN DFPT permittivity and Born charges with their ground state (16 atoms, 4×4×4 k-mesh, further k-points of its own for the field's response): 20 s on 16 vCPUs (AMD EPYC).", "Our DFT code, RPA@r²SCAN dielectric matrix at one q-point with its ground state (16 atoms, 1 k-point, 1,258 empty bands, 150 eV screening cutoff): 17 s on 16 vCPUs (AMD EPYC).", "Our DFT code, DD-RSH-CAM single point (16 atoms, 3×3×3 k-mesh): 19 s on 16 vCPUs (AMD EPYC).", "Our DFT code, DD-RSH-CAM's screened stand-in single point with band energies (16 atoms, 3×3×3 k-mesh, bands at 2 k-points): 32 s on 16 vCPUs (AMD EPYC).", "Our DFT code, r²SCAN single point (16 atoms, 3×3×3 k-mesh): 6 s on 4 vCPUs (AMD EPYC).", "Our DFT code, HSE06 single point with band energies (16 atoms, 3×3×3 k-mesh, bands at 2 k-points): 37 s on 16 vCPUs (AMD EPYC).", "Our DFT code, r²SCAN single point with band energies (16 atoms, 4×4×4 k-mesh, bands at 4 k-points): 9 s on 4 vCPUs (AMD EPYC).", "Our DFT code, r²SCAN DFPT Γ-point phonons, permittivity and Born charges with their ground state (16 atoms, 4×4×4 k-mesh, further k-points of its own for the field's response): 23 s on 16 vCPUs (AMD EPYC).", "pydefect, finite-size charge corrections, 17 runs: 2 to 4 s each on 4 vCPUs, summing to 41 s.", "Its runs, timed or not, include those on the perfect crystal, and the semilocal search for the defect's structures."]}}